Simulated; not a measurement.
{"property": "adsorption energy", "adsorbate": "MoCl5", "adsorbate_name": "molybdenum pentachloride", "adsorbate_formula": "Cl5Mo", "surface": "bare α-Al₂O₃(0001)", "series": ["Adsorption of compounds of Mo on bare α-Al₂O₃(0001), changing the ligands", "Adsorption of the compounds MCl5 on bare α-Al₂O₃(0001), changing the central atom M", "Adsorption of MoCl5 on bare oxides, changing the oxide", "Adsorption of MoCl5 on α-Al₂O₃(0001), changing how the surface is ended"], "definition": "The energy of the slab with one adsorbate, less those of the relaxed clean slab and the free adsorbate, so that a negative one means binding. It has no zero-point, thermal or spin–orbit term.", "method": "Plane-wave PAW DFT, with a dipole correction and Gaussian smearing of 0.01 eV, extrapolated to none. r²SCAN+rVV10 relaxed the slabs at a cutoff of 570 eV with the Γ point. rev-vdW-DF2, RPBE-D3, HSE06-D3 and ωB97M-V are self-consistent single points on those structures, at 510 eV (570 for ωB97M-V). D3 is the dftd3 library's, with zero damping for RPBE and Becke–Johnson damping for HSE06. The free adsorbate is in a box, at Γ. The DFT code's cutoffs are the middle of a smooth edge, and its single points have its search for lower electronic states. Its runs with the adsorbate are spin-polarised, with the total moment held.", "slab": "The slab was cut from the bulk crystal, with 4 Al–O₃–Al layers, of which the lowest is held. Its back is bare and relaxed. Its cell has 56 Al and 84 O, and one adsorbate on one side, which is 0.73 per nm².", "search": "The learned potential PET-MAD with D3 and another learned potential proposed poses from 208 starts and 48 further moves. DFT took a few steps in 12 trials, and went on to relax 4. The search was for the whole molecule, and didn't look for its reactions, whose products may lie much lower. Starts were put in contact, so a barrier may lie between the gas and a structure here.", "known_errors": "Against 25 measured energies of small molecules on bare MgO, TiO₂ and ZnO, r²SCAN+rVV10 passed our check. It missed them by 0.12 eV on average (20% of their mean), always binding too strongly, and changes between like cases by 0.08 eV (23%). The other methods' errors in the energies were 9% in rev-vdW-DF2, 17% in RPBE-D3, 24% in HSE06-D3 and 19% in ωB97M-V. None of those adsorbates had Cl or Mo, so this case counts as unchecked. In 76 adsorptions of molecules on silicon and, less often, its oxide and nitride, mostly weak ones, the mean differences from our values corrected to CCSD(T) were 8% (0.05 eV) for r²SCAN+rVV10, 10% for rev-vdW-DF2, 12% for ωB97M-V, 15% for RPBE-D3 and 17% for HSE06-D3. In 70 random cases, two searches that were at least as thorough as this one differed by over 0.05 eV in five (by up to 1.2 eV, or about 50%), and in a sixth only one of them found a minimum with the molecule whole. So a lower structure is missed in a few per cent or more. In 25 cases, 1.3 to 2 times the area moved the energy by 0.02 eV on average (1%), and 0.19 at most. In 27 cases on nine crystalline faces, a slab half as thick again moved it by 0.01 eV on average (1%) and 0.08 at most, but on rutile TiO₂(110) the thickness moved it by up to 0.3 eV (12%).", "doubts": ["Some of these results are doubtful; see the notes after them."], "adsorption_energy_eV": {"r²SCAN+rVV10": -3.12, "rev-vdW-DF2": -2.9, "RPBE-D3": -3.23, "HSE06-D3": -3.32, "ωB97M-V": -3.2}, "agreement": "The 5 functionals agree on the sign. They span 0.42 eV, or 13% of r²SCAN+rVV10's value.", "lower_product_from_another_start": {"about": "So in r²SCAN+rVV10 the whole adsorbate is at best metastable. The barrier to this wasn't calculated and may be high, and other products may lie lower.", "binding": "It is split into Cl4Mo (bonded to the surface's Al and O) and Cl (bonded to the surface's Al). Within the adsorbate 1 Mo–Cl bond opened. Within the slab 1 Al–O bond opened.", "energy_from_the_same_zero_eV": {"r²SCAN+rVV10": -3.15, "rev-vdW-DF2": -2.86, "RPBE-D3": -2.94, "HSE06-D3": -3.3, "ωB97M-V": -3.15}}, "in_r²SCAN+rVV10": {"geometry": {"about": "A bond here is a distance within 0.4 Å of the sum of two covalent radii, or 0.3 Å with H.", "binding": "Its Mo is bonded to 1 O of the surface; 3 of its Cl are each bonded to 1 Al of the surface. Within the slab 2 Al–O bonds opened.", "bonds_to_the_surface": {"adsorbate Mo (which had bonds to 5 Cl) to surface O (which had bonds to 3 Al)": {"ang": [1.77], "bond_index_ICOBI": [1.41]}, "adsorbate Cl (which had bonds to 1 Mo) to surface Al (which had bonds to 3 O)": {"ang": [2.21, 2.33, 2.33], "bond_index_ICOBI": [0.65, 0.56, 0.5]}}, "height_of_its_lowest_Cl_over_the_outermost_Al_and_O_ang": 2.51, "its_most_changed_bonds_free_and_adsorbed_ang": {"Mo–Cl": [[2.235, 2.653], [2.307, 2.629], [2.306, 2.401], [2.222, 2.279]]}, "largest_move_in_the_slab_but_for_H_ang": {"O": 1.19}, "shortest_distance_to_its_periodic_images_ang": 7.91}, "parts_of_the_energy_eV": {"straining_the_slab": 5.22, "straining_the_adsorbate": 2.62, "joining_the_two_in_those_shapes": -10.96}, "rVV10's_term_within_the_whole_eV": -0.48, "bader_charges_e": {"net_on_the_adsorbate's_atoms": -0.69, "at_its_closest_bonds_before_and_after": {"adsorbate Mo (which had bonds to 5 Cl)": [2.08, 2.23], "surface O (which had bonds to 3 Al)": [-1.71, -1.08], "adsorbate Cl (which had bonds to 1 Mo)": [-0.46, -0.7], "surface Al (which had bonds to 3 O)": [2.55, 2.56]}}, "dipole_of_the_free_adsorbate_debye": 0.6, "shift_of_the_vacuum_level_on_adsorption_eV": 0.46, "moments_muB": {"free_adsorbate": 1.0, "clean_slab": 0.0, "slab_with_the_adsorbate": 1.0, "of_which_on_the_adsorbate_by_hirshfeld": 1.05}, "vibrations": {"about": "Harmonic and unscaled. The slab is fixed but for atoms bonded to the adsorbate (unless 6.5 or more times as heavy as their partner), so some modes are partly the slab's. The zero-point change is with all of it fixed. The adsorbed list has only modes with over 12% of their kinetic energy on the adsorbate, so it may lack the Mo–O and Al–Cl stretching against the surface, in which mostly the slab's lighter atom moves. Modes against the surface are rough, and those under 100 cm⁻¹ aren't listed.", "free_per_cm": [442, 415, 394, 383, 321, 184, 177, 175, 147, 123], "adsorbed_per_cm": [817, 464, 414, 391, 390, 363, 332, 289, 240, 211, 199, 177, 170, 155, 148, 142, 115, 107], "change_of_zero_point_energy_on_adsorption_eV": 0.04}, "other_relaxed_structures": [{"binding": "Its Mo is bonded to 1 O of the surface; 3 of its Cl are each bonded to 1 Al of the surface. Within the slab 2 Al–O bonds opened.", "closest_bonds": ["adsorbate Mo (which had bonds to 5 Cl) to surface O (which had bonds to 3 Al), 1.77 Å", "adsorbate Cl (which had bonds to 1 Mo) to surface Al (which had bonds to 3 O), 2.21 Å"], "energy_from_the_same_zero_eV": -3.06}, {"binding": "3 of its Cl are each bonded to 1 Al of the surface; its Mo is bonded to 3 O of the surface.", "closest_bonds": ["adsorbate Cl (which had bonds to 1 Mo) to surface Al (which had bonds to 3 O), 2.18 Å", "adsorbate Mo (which had bonds to 5 Cl) to surface O (which had bonds to 3 Al), 2.15 Å"], "energy_from_the_same_zero_eV": -3.03}], "structure": {"about": "In Å, from the slab's nearest atom, with z along the outward normal.", "cell_ang": [[12.576, 0.0, 0.0], [-6.288, 10.891, 0.0], [0.0, 0.0, 28.0]], "adsorbate": ["Mo -0.58 -0.22 1.65", "Cl -0.79 0.34 3.85", "Cl -2.38 -1.81 1.54", "Cl 1.45 1.43 1.86", "Cl 0.80 -1.96 2.14", "Cl -2.46 1.65 1.48"], "nearest_atoms_of_the_slab": ["O 0.00 0.00 0.00", "Al 1.50 1.11 -0.33", "Al -3.20 2.25 -0.65", "Al -2.41 -2.28 -0.74", "O -1.71 1.68 -1.33", "O -2.58 -0.66 -1.29", "O 0.92 2.43 -1.21", "O -0.84 -2.85 -1.17", "O -3.67 -3.35 -1.15", "O -4.53 1.28 -1.17", "O 1.75 -2.20 -1.13", "O 2.73 0.23 -1.11", "O -3.54 3.89 -1.13", "Al 2.08 -3.87 -0.94", "O 3.46 2.81 -1.11", "Al -1.64 0.34 -2.56", "Al 0.31 -1.93 -2.14"]}}, "orbital_levels_from_the_vacuum_eV": {"about": "A thin slab's edges differ from a thick crystal's, and may be those of either face. An empty level within 1.2 eV of the vacuum is left out.", "r²SCAN+rVV10": {"clean_slab_over_the_whole_zone": {"highest_filled": -6.63, "lowest_empty": -1.29}, "free_adsorbate": {"highest_filled": -6.44, "lowest_empty": -5.95}, "with_the_adsorbate_on_the_mesh": {"highest_filled": -6.96, "lowest_empty": -5.6, "shares_of_those_on_the_adsorbate": [0.04, 0.78]}}, "HSE06": {"clean_slab_over_the_whole_zone": {"highest_filled": -7.37}, "free_adsorbate": {"highest_filled": -7.36, "lowest_empty": -5.7}, "with_the_adsorbate_on_the_mesh": {"highest_filled": -7.72, "lowest_empty": -5.28, "shares_of_those_on_the_adsorbate": [0.03, 0.79]}}}, "notes_on_the_results": {"doubts": ["It counts as whole, but has 1 Mo–Cl bond stretched by over 18%, and so has gone part of the way to a reaction."]}, "runs_below": "They are those on the slab with its adsorbate, and any that ran out of memory. The references' had like inputs, and are left out with their warnings. The first steps were stopped after six on purpose, which the DFT code can call a failure.", "run_times": ["relaxations with a learned potential, and not DFT (146 atoms): 19 s on one shared H100.", "search for poses with the learned potential PET-MAD-S 1.6.0 and D3 (146 atoms): 1,617 s on 16 vCPUs (AMD EPYC).", "r²SCAN+rVV10 first steps from several poses in the DFT code, 4 runs (146 atoms): 306 to 786 s each on 8 vCPUs (AMD EPYC).", "r²SCAN+rVV10 relaxation, 3 runs (146 atoms): 125 to 262 s each on 8 vCPUs (AMD EPYC).", "r²SCAN+rVV10 forces at displaced structures, for vibrations, in the DFT code (146 atoms): 3,590 s on 8 vCPUs (AMD EPYC).", "r²SCAN+rVV10 single point, 4 runs (146 atoms): 162 to 501 s each on 8 vCPUs (AMD EPYC).", "rev-vdW-DF2 and RPBE single points, 2 runs (146 atoms): 170 to 235 s each on 8 vCPUs (AMD EPYC).", "HSE06 single point, 2 runs (146 atoms): 31 to 34 s each on one H200.", "ωB97M-V single point, 2 runs (146 atoms): 64 to 72 s each on one H200."]}